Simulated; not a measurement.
{"what": "The least recoil energy that knocks HfF(OH₂) off a surface, as in sputtering and in the ion step of plasma atomic layer etching", "surface": "amorphous HfO₂ with 6.7 OH per nm², then modified (added HF: 4 in the cell, or 3.3 per nm²)", "kick": "It's given to the group HfF(OH₂), led by its Hf, along the outward normal. All its atoms get the same velocity, whereas a real collision usually hits one. Of a recoil of the Hf alone, only 83% would be the motion of the group as a whole, so its threshold could be quite different.", "series": "Other records change the material, its ending, the modifier, its coverage, the kicked atoms or the angle.", "method": "Born–Oppenheimer molecular dynamics in plane-wave PAW DFT, with r²SCAN in VASP, a cutoff of 400 eV and no dipole correction. It has Γ alone, Gaussian smearing of 0.08 eV, whose free energy it follows, and the PAW files F, H, Hf_pv and O.", "search": "The kicked atoms are given one common velocity, and the rest start still, at 0 K. Velocity Verlet moves them on VASP's forces, with no thermostat and a time step that keeps each move under about 0.1 Å. As bonds stretch, the electrons are solved again from spin-polarised starts, and a lower state is taken. A trial near the threshold then goes back to about where that state became the lower. The energy that it still gains is added to the outward motion of the kicked atoms and their ligands. A trial ends once the leading atom has turned back, or has come clear, with whatever it carries, by 2.5 Å more than the covalent radii's sum and at least 4 Å, or by 0.8 Å less once it's over the whole slab and pulled by under 0.2 eV/Å. One that does neither in 1.6 ps or 700 steps, or that nears the slab's next image, counts as not leaving. One that is clear counts as leaving if it has energy to spare. That is its kinetic energy along the normal, less the binding that remains and the numerical drift of the total energy, of which a hot molecule, or one with atoms that weren't kicked, is charged only its rise's share. The binding comes from the slab and the fragment calculated apart, each neutral and as it stands. Kicks are tried until one that takes it off and one that doesn't lie within 6%. That assumes that a stronger kick never does less, which can fail where the atom runs into others or can take them with it. Where that seemed likely, a weaker kick was tried too.", "limits": "This is one site and one direction, and counts only the first flight. What leaves is taken to be neutral, and the electrons stay in their lowest state that was found. Their total spin is free to change, which a real flight may be too quick for, and would then cost more. There are no vibrations, which would spread the threshold, and no spin–orbit coupling, which would lower it for a heavy open-shell atom. It isn't the ion energy at which sputtering begins, since an ion passes on only part of its energy, and that has to be turned outwards.", "check_against_measurements": "Three thresholds in r²SCAN were checked against electron-beam damage. A threshold's largest part is the energy to free an atom, which was checked by 24 elements' cohesive energies, without zero-point or spin–orbit terms. In r²SCAN those are a mean of 0.36 eV (6%) off, and the differences between elements 0.51 eV (25%), of which 94% have the right sign. The three thresholds meet the marks that were set beforehand, and those differences miss theirs, of 20%. Neither check has a surface of this sort, so it's unchecked.", "slab": "Hf₂₈F₄H₁₈O₆₃, over 119 Å². The slab was cut from a glass that the learned potential PET-MAD-S 1.6 quenched from the melt, and that r²SCAN+rVV10 relaxed to zero stress. Its lower part is held, and carries three split water molecules. That potential placed the water, and annealed the slab, and r²SCAN+rVV10 then chose among several forms. Of the surface before its modification: This is one patch of 1.2 nm² of one glass, whose sites differ from each other and from other patches'. The modified layer is the lowest, in r²SCAN+rVV10 in our DFT code, of those that learned potentials proposed after 5,952 trial structures. A plasma leaves a layer that is less ordered, and often thicker. Its lattice is r²SCAN+rVV10's, from our DFT code. Its free atoms were relaxed in r²SCAN in VASP, to a largest force of 0.04 eV/Å.", "threshold_in_r²SCAN": {"eV": 8.72, "between_eV": [8.483, 8.95], "found": "as the middle of those two kicks, to within 2.7%", "the_Hf_leaves_just_above_it_as": "HfF₂(OH)₂(OH₂), so stretched that it may come apart"}, "the_kicked_atoms": {"about": "In r²SCAN, before the kick. Bonds are judged by distance, up to 1.25 times the covalent radii's sum, but none is counted between a compound's cations, and only one for an H on a non-metal. Bader's charges scatter by about 0.1 e between like atoms.", "kicked_mass_Da": 215.5, "depth_of_the_Hf_under_the_highest_atom_Å": 1.69, "bonds_to_the_rest_Å": {"Hf–O": [2.07, 2.13, 2.22, 2.25], "Hf–F": [2.02]}, "bonds_within_the_group_Å": {"Hf–O": [2.18], "Hf–F": [1.94], "O–H": [0.99, 0.99]}, "Bader_charges_e": {"the_kicked_Hf": 2.71, "the_whole_group": 2.04, "mean_of_the_atoms_that_hold_it": {"F": -0.77, "O": -1.31}}, "the_slab's_gap_on_these_k_points_eV": 4.47}, "frozen_removal_energy": {"about": "The energy to take the kicked atoms far away with every atom frozen, theirs and the slab's, as single points on the r²SCAN structure. The slab and the free atoms are each neutral, and each the lowest that a few starting spins led to. The other methods start from r²SCAN's electronic states, and only rVV10 has long-range dispersion. Nothing relaxes, so it's more than a desorption energy.", "eV": {"r²SCAN": 20.46, "r²SCAN+rVV10": 20.84, "PBEsol": 19.99, "RPBE": 17.74, "HSE06": 20.64}, "the_methods": "agree that it costs energy", "spread_eV": 3.1, "spread_%_of_r²SCAN's": 15.1, "moments_in_r²SCAN_μB": {"free HfF(OH₂)": 1, "the slab that is left": 3.0}}, "trials_in_r²SCAN": [{"kick_eV": 7.211, "outcome": "the Hf turned back", "after_fs": 304, "steps_calculated": 203, "highest_rise_of_the_group's_centre_Å": 2.07, "drift_of_the_total_energy_%_of_the_kick": 6.6}, {"kick_eV": 8.041, "outcome": "the Hf turned back", "after_fs": 424, "steps_calculated": 283, "highest_rise_of_the_group's_centre_Å": 2.46, "drift_of_the_total_energy_%_of_the_kick": 8.8}, {"kick_eV": 8.483, "outcome": "HfF₂(OH)₂ comes clear, but would fall back", "kicked_atoms_that_the_Hf_left_behind": ["H₂O"], "after_fs": 964, "steps_calculated": 672, "highest_rise_of_the_group's_centre_Å": 4.72, "binding_that_remains_eV": 0.06, "spare_eV": -0.1, "drift_of_the_total_energy_%_of_the_kick": 15.7}, {"kick_eV": 8.95, "outcome": "HfF₂(OH)₂(OH₂) leaves, and is so stretched that it may come apart", "kicked_atoms_that_the_Hf_left_behind": ["H₂O"], "after_fs": 673, "steps_calculated": 449, "highest_rise_of_the_group's_centre_Å": 4.82, "binding_that_remains_eV": 0.1, "spare_eV": 0.09, "drift_of_the_total_energy_%_of_the_kick": 11.2}, {"kick_eV": 10.53, "outcome": "the Hf turned back", "after_fs": 370, "steps_calculated": 249, "highest_rise_of_the_group's_centre_Å": 3.15, "drift_of_the_total_energy_%_of_the_kick": 5.6}, {"kick_eV": 10.86, "outcome": "HfF(OH)₃(OH₂) leaves", "after_fs": 500, "steps_calculated": 339, "highest_rise_of_the_group's_centre_Å": 4.87, "binding_that_remains_eV": 0.14, "spare_eV": 0.16, "drift_of_the_total_energy_%_of_the_kick": 7.8}, {"kick_eV": 11.21, "outcome": "HfF(OH)₃(OH₂) leaves", "after_fs": 410, "steps_calculated": 287, "highest_rise_of_the_group's_centre_Å": 5.15, "binding_that_remains_eV": 0.16, "spare_eV": 0.87, "drift_of_the_total_energy_%_of_the_kick": 5.9}, {"kick_eV": 11.93, "outcome": "HfF(OH)₃(OH₂) leaves", "after_fs": 298, "steps_calculated": 200, "highest_rise_of_the_group's_centre_Å": 4.71, "kinetic_energy_along_the_normal_eV": 2.39, "binding_that_remains_eV": 0.15, "spare_eV": 2.11, "drift_of_the_total_energy_%_of_the_kick": 4.3}, {"kick_eV": 13.52, "outcome": "HfF(OH)₃(OH₂) leaves, and is so stretched that it may come apart", "kicked_atoms_that_the_Hf_left_behind": ["H₂O"], "after_fs": 346, "steps_calculated": 234, "highest_rise_of_the_group's_centre_Å": 6.78, "kinetic_energy_along_the_normal_eV": 3.95, "spare_eV": 3.67, "drift_of_the_total_energy_%_of_the_kick": 4.9}, {"kick_eV": 17.36, "outcome": "HfF(OH)₃ leaves", "kicked_atoms_that_the_Hf_left_behind": ["H₂O"], "after_fs": 236, "steps_calculated": 164, "highest_rise_of_the_group's_centre_Å": 6.01, "kinetic_energy_along_the_normal_eV": 7.76, "binding_that_remains_eV": 0.09, "spare_eV": 7.43, "drift_of_the_total_energy_%_of_the_kick": 3.4}, {"kick_eV": 28.94, "outcome": "HfF(OH)₂(OH₂) leaves", "after_fs": 180, "steps_calculated": 153, "highest_rise_of_the_group's_centre_Å": 6.54, "kinetic_energy_along_the_normal_eV": 14.23, "binding_that_remains_eV": 1.29, "spare_eV": 12.8, "gained_by_changes_of_spin_state_eV": 0.01, "drift_of_the_total_energy_%_of_the_kick": 1.0}], "the_slowest_flight_that_left": {"about": "In r²SCAN, after the kick of 8.95 eV. The rise, the kinetic energy and the pull are along the normal, for the centre of mass of the kicked atoms with any ligands that hung on them, less any that have broken away. Their moment is that within the PAW spheres, which hold only part of it.", "columns": ["fs", "rise_Å", "kinetic_energy_eV", "the_cell's_potential_energy_eV", "pull_back_eV_per_Å", "moment_μB"], "rows": [[19.3, 0.52, 6.86, 1.57, 6.0, 0.0], [41.8, 1.01, 3.88, 3.29, 5.87, 0.0], [74.8, 1.51, 1.77, 4.64, 2.56, 0.0], [122.8, 2.01, 0.83, 5.59, 1.56, 0.0], [205.3, 2.5, 0.27, 6.18, 0.1, 0.0], [301.3, 3.01, 0.42, 6.49, -0.91, 0.0], [391.3, 3.5, 0.2, 6.22, -0.98, 0.0], [508.29, 4.01, 0.34, 6.19, -0.33, 0.0], [602.79, 4.5, 0.29, 6.76, -0.18, 0.0]], "hardest_pull_eV_per_Å": 6.19, "at_a_rise_of_Å": 0.8, "as_HfF₂(OH)₂(OH₂)_comes_clear": {"angle_from_the_normal_deg": 49, "kinetic_energy_of_its_sideways_motion_eV": 0.4, "kinetic_energy_of_its_rotation_and_vibration_eV": 0.69, "kinetic_energy_of_the_slab_eV": 2.29, "largest_move_of_an_atom_of_the_slab_Å": 3.2}}, "tests_of_the_method": {"The frozen removal energy in r²SCAN on a shifted 2×2 mesh": {"eV": 20.47, "difference_eV": 0.01, "difference_%": 0.0}}, "structure": {"about": "In Å, with atoms counted from 0.", "cell": [[11.045, 0.0, 0.0], [-0.301, 10.819, 0.0], [0.0, 0.0, 26.9]], "symbols": ["O", "O", "O", "Hf", "Hf", "O", "O", "O", "Hf", "O", "Hf", "Hf", "O", "O", "O", "O", "O", "Hf", "O", "Hf", "Hf", "O", "O", "O", "O", "O", "O", "Hf", "O", "O", "Hf", "O", "Hf", "Hf", "O", "Hf", "O", "O", "O", "Hf", "O", "H", "H", "O", "H", "H", "O", "H", "H", "O", "Hf", "O", "O", "O", "O", "O", "Hf", "Hf", "O", "O", "Hf", "O", "O", "Hf", "O", "O", "O", "O", "Hf", "O", "Hf", "O", "Hf", "O", "O", "O", "O", "Hf", "O", "Hf", "O", "Hf", "Hf", "O", "O", "O", "O", "Hf", "O", "O", "O", "O", "Hf", "O", "O", "O", "O", "H", "H", "F", "H", "F", "F", "H", "H", "H", "H", "H", "F", "H", "H", "H", "H"], "positions": [[4.261, 1.958, 4.916], [9.528, 8.735, 4.066], [10.165, 4.413, 4.75], [1.026, 4.792, 4.981], [-0.088, 9.996, 4.558], [4.146, 7.474, 2.655], [6.901, 8.256, 4.61], [1.971, 3.436, 3.627], [3.057, 7.979, 4.209], [5.046, 4.194, 6.951], [2.333, 1.742, 4.914], [5.618, 2.347, 6.356], [9.872, 0.572, 5.287], [7.57, 2.533, 5.751], [1.544, 9.102, 3.87], [0.983, 5.385, 6.872], [2.018, 6.307, 4.3], [8.725, 8.243, 5.782], [9.403, 6.454, 6.39], [8.717, 4.309, 6.109], [5.617, 9.168, 6.042], [10.53, 9.066, 6.431], [4.279, 2.08, 8.061], [5.564, 0.263, 6.567], [1.72, 0.124, 5.932], [3.958, 7.954, 6.117], [6.887, 7.56, 6.973], [8.797, 1.012, 6.78], [7.66, 9.826, 6.836], [9.74, 2.813, 7.216], [-0.152, 6.857, 7.828], [7.726, 4.499, 7.956], [0.732, 10.249, 7.7], [0.517, 3.438, 7.92], [1.548, 3.061, 6.13], [6.206, 5.764, 7.69], [1.466, 8.172, 7.661], [6.846, 1.814, 8.203], [5.192, 9.052, 8.168], [3.387, 7.977, 8.179], [6.962, 5.309, 5.578], [6.879, 6.044, 4.958], [6.892, 8.544, 3.691], [1.034, 0.885, 3.479], [0.503, 1.544, 3.021], [2.618, 3.776, 3.006], [4.565, 9.685, 4.312], [4.377, 10.627, 4.22], [3.936, 6.808, 2.0], [4.179, 6.136, 8.426], [4.04, 3.9, 8.79], [9.382, 8.103, 8.786], [9.964, 0.191, 8.228], [10.342, 5.048, 8.644], [5.773, 4.305, 9.599], [2.761, 10.192, 8.514], [5.226, 0.301, 8.631], [7.366, 8.683, 8.776], [0.98, 1.509, 8.346], [3.83, 2.883, 10.883], [7.459, 3.181, 9.585], [-0.049, 3.143, 10.243], [0.374, 6.914, 9.935], [4.87, 6.451, 13.143], [6.77, 6.858, 9.449], [0.406, 9.908, 9.696], [4.399, 0.156, 10.458], [6.715, 10.452, 9.536], [10.727, 1.061, 9.95], [8.335, 4.777, 10.685], [10.332, 5.129, 10.639], [8.831, 1.771, 10.234], [2.221, 10.134, 10.689], [2.095, 4.031, 9.212], [6.498, 1.951, 11.023], [7.946, 8.694, 10.903], [2.934, 8.181, 10.202], [10.118, 8.607, 10.728], [6.096, 5.196, 12.042], [7.514, 6.621, 11.341], [9.852, 4.081, 12.885], [7.893, 0.225, 11.219], [4.83, 1.442, 11.94], [1.501, 1.181, 11.035], [9.585, 10.531, 11.321], [5.993, 10.671, 12.511], [1.057, 5.085, 11.716], [1.869, 3.186, 11.148], [9.534, 6.816, 11.655], [3.687, 5.886, 11.357], [3.045, 10.791, 12.61], [0.92, 8.708, 11.855], [1.874, 6.978, 11.422], [2.856, 7.148, 13.284], [4.16, 4.602, 14.045], [7.076, 6.775, 13.429], [8.077, 12.274, 13.13], [4.197, 6.12, 10.559], [5.737, 4.698, 11.269], [5.248, 2.288, 13.718], [7.257, 12.509, 13.594], [2.169, 3.084, 13.138], [5.459, 7.866, 11.823], [8.887, 2.278, 13.003], [7.285, 7.522, 14.003], [2.436, 10.931, 13.345], [3.265, 4.244, 13.832], [10.697, 4.234, 13.342], [4.929, 7.399, 14.837], [4.728, 3.787, 14.004], [9.206, 4.68, 13.291], [2.652, 7.738, 14.019], [5.633, 9.769, 12.504]], "held_atoms": [0, 1, 2, 3, 4, 5, 6, 7, 8, 9, 10, 11, 12, 13, 14, 15, 16, 17, 18, 19, 20, 21, 22, 23, 24, 25, 26, 27, 28, 29, 30, 31, 32, 33, 34, 35, 36, 37, 38, 39, 40, 41, 42, 43, 44, 45, 46, 47, 48], "kicked_atoms": [63, 94, 106, 109, 108], "direction_of_the_kick": [0, 0, 1], "moves_of_over_0.2_Å_by_the_end_of_the_trial_at_8.95_eV": {"Hf 63": [3.53, 0.9, 5.16], "O 69": [0.23, -0.18, 0.09], "Hf 70": [0.22, -0.02, -0.03], "O 78": [0.53, 1.13, 0.66], "Hf 79": [0.17, -0.13, -0.23], "O 80": [1.19, -1.36, 0.26], "O 89": [-0.9, 0.86, 1.93], "O 90": [0.06, -0.24, -0.04], "O 91": [-0.13, 0.0, 0.15], "Hf 92": [-0.13, 0.12, 0.22], "O 93": [5.57, 2.03, 5.55], "O 94": [3.27, -2.74, 4.27], "O 95": [-0.19, -0.35, 5.55], "O 96": [-0.11, 0.55, -0.21], "H 97": [-1.24, -0.32, 2.82], "H 98": [0.97, 1.99, 2.32], "F 99": [0.43, -0.12, -0.07], "H 100": [-0.22, 0.49, -0.38], "F 101": [0.73, -0.68, -0.17], "F 102": [4.22, -1.59, 7.32], "H 103": [-0.32, 0.56, -0.49], "H 104": [-0.95, -1.86, 4.77], "H 105": [0.05, -0.4, -0.04], "H 106": [4.42, -1.7, 5.12], "H 107": [0.17, -2.47, -0.27], "F 108": [3.31, -0.56, 1.59], "H 109": [3.3, -1.81, 3.57], "H 110": [2.36, -1.9, 0.67], "H 111": [5.63, 2.26, 5.29]}}, "run_times": ["r²SCAN relaxation in VASP (113 atoms): 662 s on 32 vCPUs (AMD EPYC).", "single point in VASP (r²SCAN), 12 runs (102 to 113 atoms): 92 to 2,874 s each on 32 vCPUs (AMD EPYC, Intel Xeon).", "single points of a free atom or molecule in VASP, in several spin states (r²SCAN), 9 runs (5 to 11 atoms): 200 to 474 s each on 16 vCPUs (AMD EPYC, Intel Xeon).", "a leg of a r²SCAN trajectory in VASP, 40 runs (113 atoms): 382 to 4,864 s each on 32 vCPUs (AMD EPYC, Intel Xeon).", "single points in VASP (r²SCAN, r²SCAN+rVV10, PBEsol, RPBE), 2 runs (108 to 113 atoms): 243 to 957 s each on 32 vCPUs (AMD EPYC, Intel Xeon).", "single points of a free atom or molecule in VASP, in several spin states (r²SCAN, r²SCAN+rVV10, PBEsol, RPBE) (5 atoms): 588 s on 16 vCPUs (AMD EPYC).", "r²SCAN single point in VASP, with Bader's charges by critic2 (113 atoms): 106 s on 32 vCPUs (AMD EPYC).", "single points in VASP (r²SCAN, HSE06), 2 runs (108 to 113 atoms): 990 to 2,352 s each on 32 vCPUs (AMD EPYC, Intel Xeon).", "single points of a free atom or molecule in VASP, in several spin states (r²SCAN, HSE06) (5 atoms): 564 s on 16 vCPUs (AMD EPYC)."]}